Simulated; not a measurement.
{"formula": "TiV2O7", "space_group": "Pa-3", "property": "band gap under pressure", "method": {"name": "r²SCAN, from cells of slightly less and more volume with the shape and atoms relaxed, at 0 K", "program": "dft", "known_error": "In our tests of r²SCAN on nine mostly stiff crystals without moments, the gap's dE/d ln V was on average 1.0 eV from the measured one and its dE/dP 7 meV per GPa, though a soft crystal's error per GPa can be many times that."}, "notes": ["The remaining notes are on the crystal's structure and ground state.", "In our tests on thirteen oxides of pentavalent V, the gap in r²SCAN was from 13% narrower than the measured one to 30% wider, and more often wider."], "structure": {"cell": {"a": 8.566}, "sites": [["Ti", "4a", 0, 0, 0], ["V", "8c", 0.3812, 0.3812, 0.3812], ["O", "4b", 0.5, 0.5, 0.5], ["O", "24d", 0.0643, 0.6933, 0.4013]], "relaxed_in": "r²SCAN", "starting_structure": "a calculated one from the Materials Project"}, "values": {"gap_slope_with_pressure_meV_per_GPa": 24.8, "gap_slope_with_log_volume_eV": -1.68, "least_direct_gap_slope_with_log_volume_eV": -1.34, "hydrostatic_bulk_modulus_GPa": 67.9}, "ground_state": {"method": "r²SCAN", "program": "dft", "energy_above_hull_meV_per_atom": 0, "band_gap_eV": 2.4, "magnetic_order": "none"}, "notes_on_the_results": {"notes": ["With 2% less and more volume (steps of 0.02 in ln V), and the shape and atoms relaxed, the pressure changes by +1.26 and −1.46 GPa, which is a bulk modulus of 67.9 GPa.", "The r²SCAN gap changes by +33 meV when squeezed and by −34 meV when stretched, so dE/d ln V is −1.68 eV and dE/dP is 24.8 meV per GPa.", "The least direct gap changes by +27 meV when squeezed and by −27 meV when stretched, so its dE/d ln V is −1.34 eV and its dE/dP is 19.7 meV per GPa."]}, "run_times": {"this_property": ["r²SCAN relaxation in a fixed cell, 3 runs (40 atoms, 54 k-points): from 22 s (4 steps) to 29 s (5 steps) on 16 vCPUs (AMD EPYC), summing to 73 s.", "r²SCAN single point with band energies, 3 runs (40 atoms, 3×3×3 k-mesh, bands at 8 k-points): 6 to 9 s each on 16 vCPUs (AMD EPYC), summing to 22 s.", "Together these used 25 vCPU-minutes."]}}